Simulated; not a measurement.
{"formula": "CeAg3I8", "space_group": "R-3m", "property": "magnetic ground state among collinear orders", "method": {"name": "r²SCAN+rVV10", "program": "dft", "known_error": "On oxides and halides that come out as metals without a U in our tests, it told rightly whether a magnet has a net moment or is an antiferromagnet in 25 of 44, and gave moments to 32 of 38 that have no magnetic order. Its competing phases and elements may have used any of our builds. Put on one zero, their energies agreed within 0.13 meV per atom in nine of ten, but about one magnetic run in fifty ended in another state."}, "notes": ["The moments are spins alone, and a site's is that within a sphere whose radius is about 0.4 of its atom's shortest bond.", "A label such as I1 counts that element's sites, in the structure's order.", "The values with spin–orbit coupling rest on a further run, with no atom moved and the spins started along c. All the others leave it out.", "r²SCAN leaves the 4f electron of trivalent Ce at the Fermi level, which can make an insulator a metal. A partly filled 4f shell has several states in r²SCAN, and a calculation can end in one that is up to 0.1 eV per atom above the lowest.", "Without a U, r²SCAN+rVV10 can turn an insulating oxide or halide with moments into a metal.", "r²SCAN+rVV10 can give a metal moments that are too large, or that the real one lacks, and can choose the wrong order."], "caution": "Some of these results are doubtful; see the notes after them.", "values": {"magnetic_order": "ferromagnetic", "kind_of_order_is_decided_in_this_method": false, "net_moment_μB_per_formula_unit": 0.99, "magnetisation_T": 0.027, "site_moments_μB": {"Ag": 0.08, "I1": 0.15, "I2": 0.04}, "spin_polarisation_at_fermi_level_percent": -57, "whole_band_gap_of_the_insulating_spin_eV": 0.45, "with_spin_orbit": {"sizes_of_spin_moments_μB": {"I": 0.04}, "net_spin_moment_μB_per_formula_unit": 0.55}, "without_it_on_the_same_k_points": {"sizes_of_spin_moments_μB": {"I": {"from": 0.04, "to": 0.15}}, "net_spin_moment_μB_per_formula_unit": 0.99}, "list_of_orders": [{"order": "parallel spins", "energy_meV_per_magnetic_atom": 0}, {"order": "no moments", "energy_meV_per_magnetic_atom": 7.5}]}, "structure": {"cell": {"a": 8.453, "c": 20.677}, "sites": [["Ag", "9d", 0.5, 0, 0.5], ["Ce", "3b", 0, 0, 0.5], ["I", "6c", 0, 0, 0.2404], ["I", "18h", 0.1648, 0.8352, 0.5889]], "relaxed_in": "r²SCAN+rVV10", "starting_structure": "a calculated one from the Alexandria database"}, "ground_state": {"method": "r²SCAN+rVV10", "program": "dft", "energy_above_hull_meV_per_atom": 39}, "notes_on_the_results": {"notes": ["By their coarse meshes of k-points, the list's energies can be several meV off.", "The polarisation is averaged over about 0.1 eV, and is negative since it favours the minority spin.", "The crystal's relaxation began in space group C2/m with 12 atoms in the primitive cell, and ended within 0.03 Å of the higher symmetry of space group R-3m.", "The magnetic order is undecided, since a rougher run with opposed spins, which are slight within the atomic spheres, ended near or below parallel spins and wasn't followed up. The values are for the lowest of the other states.", "No state is clearly lower than this one, of those found from nine collinear starts. The list's distances and energies, per Ag, are from rougher runs with fewer k-points, on the structure relaxed from parallel spins. With the two compared states relaxed and with the full k-points, the best other state lies 5.4 meV per Ag higher. One rougher run, whose opposed spins are slight within the atomic spheres, ended 3.7 meV per Ag above parallel spins, and isn't counted among the other states. So parallel spins may lead by less or not at all.", "It is a half-metal, with its gap in the majority spin. The polarisation's average reaches an edge of that gap, so the polarisation isn't a half-metal's 100% in the other spin, and the crystal may only be near one.", "Spin–orbit coupling takes the ground state's density of states at the Fermi level from 0.75 to 0.94 per eV per atom. So large a change may come from a sharp peak, and is then unreliable."]}}